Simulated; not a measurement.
{"formula": "Sc2S3", "space_group": "Fddd", "property": "point defect", "of": {"defect": "Gd on Sc's site", "site": ["Sc", "16g", 0.125, 0.125, 0.3775]}, "method": {"name": "r²SCAN supercell at one k-point, searched from several starting structures in PBEsol, corrected for its size, and set against HSE06's band edges, with the 4f electrons of Gd held in the core, as many as Gd³⁺ has, but put in the valence for a final correction to the energy", "program": "VASP 6.6.1, with our DFT code for the band edges and the permittivity, and pydefect 0.10.1 for the correction", "known_error": "This sort of defect wasn't checked systematically, but donors' levels deeper than 0.1 eV were 0.4 eV from measured ones on average, and anion vacancies' 0.6 eV; any level at which the 4f shell of Gd gains or loses an electron is missing, and so is any charge that needs one; formation energies were 0.5 eV off for Schottky and Frenkel pairs, nearly all in halides, and a like calculation of neutral oxygen vacancies was 0.8 eV off. The correction for Gd's 4f electrons hasn't been checked against measurement."}, "notes": ["An electron that might trap itself beside it wasn't sought. Only the nearest neighbours are listed, so longer bonds may be left out.", "The remaining notes are on the crystal's structure and ground state.", "The gap in r²SCAN is typically 20 to 30% too narrow, by our tests."], "caution": "Some of these results are doubtful; see the notes after them.", "values": {"host_band_gap_eV": 1.99, "stable_charges": [0], "transition_levels": [], "formation_energy_with_fermi_level_at_valence_band_top_eV": {"0": 0.35}, "formation_energy_with_fermi_level_in_mid_gap_eV": 0.35, "growth_for_these_energies": {"favours_the_defect": "most", "chemical_potentials_from_elements_at_0_K_eV": {"Gd": -3.06, "Sc": -2.62}, "in_equilibrium_with": ["solid GdScS₃ from the Materials Project"]}}, "structure": {"origin_choice": 2, "cell": {"a": 7.414, "b": 10.418, "c": 22.121}, "sites": [["Sc", "16g", 0.125, 0.125, 0.0414], ["Sc", "16g", 0.125, 0.125, 0.3775], ["S", "16e", 0.3654, 0.125, 0.125], ["S", "32h", 0.1166, 0.3702, 0.2056]], "relaxed_in": "r²SCAN", "starting_structure": "a calculated one from the Materials Project"}, "ground_state": {"method": "r²SCAN", "program": "our DFT code", "energy_above_hull_meV_per_atom": 0, "magnetic_order": "none"}, "notes_on_the_results": {"notes": ["Charges from +2 to −2 were calculated, in a supercell of 60 atoms whose images lie 10.4 Å apart. There, at one mean-value k-point, away from Γ, VASP relaxed 15 defect structures with PBEsol, and then, with r²SCAN, the best at each charge that the defect held. A relaxation stops, often at its first step in the second functional, once it is predicted to gain under 4 meV more in the first or 8 meV in the second, and that gain is counted. One that runs out of steps may have up to 50 meV left. The size correction (after Kumagai and Oba) uses a static permittivity of 19 to 20 by axis. Of two sites it is on the one that is lowest at a charge of 0, by 0.19 eV in PBEsol. Its other charges were started only there, and on another site its levels may differ.", "Aligned by the mean electrostatic potential, HSE06's valence-band top lies 0.31 eV below r²SCAN's, and its conduction-band bottom 0.29 eV above r²SCAN's, whose gap is 1.39 eV with the supercell's settings. Unless it is said below, a deep level stays put while those edges move, so its depth changes by that edge's shift.", "The defect is neutral at every Fermi level, with no level in the gap.", "At a charge of 0, it has 6 S at 2.68 to 2.72 Å, where Sc had 6 S at 2.57 to 2.61 Å.", "The 4f electrons of Gd are held in the core, so any band edge, level or trapping that they would bring is left out. But the competing phases have those electrons in the valence. So VASP repeated the finished supercell that way at a charge of 0, with the atoms held and seven more unpaired electrons, and likewise the ferromagnetic metal. That moved the formation energy by +0.18 eV at 0, which the energies here include. The change at 0 is taken to hold at a charge of +2 too, where Gd's own state is much the same.", "With the Fermi level at the valence-band top, the formation energy is 1.51 eV at a charge of +2. By these runs that charge is never stable, and in a larger cell the defect may not keep it."]}, "run_times": {"this_property": ["Our DFT code, r²SCAN single point (20 atoms, 24 k-points): 10 s on 4 vCPUs (AMD EPYC).", "Our DFT code, HSE06 single point (20 atoms, 48 k-points): 1.7 min on 32 vCPUs (AMD EPYC).", "Our DFT code, r²SCAN single point with band energies (20 atoms, 63 k-points, bands at 4 k-points): 13 s on 4 vCPUs (AMD EPYC).", "Our DFT code, r²SCAN DFPT Γ-point phonons, permittivity and Born charges with their ground state (20 atoms, 48 k-points, further k-points of its own for the field's response): 70 s on 16 vCPUs (AMD EPYC).", "pydefect, finite-size charge corrections, 16 runs: 2 to 4 s each on 4 vCPUs (AMD EPYC), summing to 44 s.", "Its runs, timed or not, include those on the perfect crystal, and any on an element, but not those behind its hull of competing phases."]}}